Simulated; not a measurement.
{"formula": "C18H14FNO4", "space_group": "P2_1", "property": "relaxed structure and formation energy", "method": {"name": "r²SCAN+rVV10", "program": "dft", "known_error": "On molecular and organic crystals with hydrogen in our tests, none with a Hubbard U, it put 14 formation energies 0.1 eV per atom below their measured enthalpies, and made volumes 5% too small, on average. Its competing phases and elements may have used any of our builds. Put on one zero, their energies agreed within 0.13 meV per atom in nine of ten, but about one magnetic run in fifty ended in another state."}, "notes": ["The hull is built from a list of measured and predicted phases of these elements, in the same method. Most of those were relaxed by a learned potential and then loosely by DFT, which in a few left the potential's cell as it was.", "The formation energy leaves out zero-point energy, which matters with so much hydrogen.", "The cohesive energy is relative to free atoms, and not to free molecules.", "An organic compound can lie far above the hull and still keep, since its bonds change only over high barriers.", "The groups are judged by their atoms' distances, and leave out bonds to metals.", "A label such as C1 counts that element's sites, in the structure's order.", "The formation energy is relative to graphite, H₂ molecules, O₂ molecules, N₂ molecules and F₂ molecules.", "Our list of phases has no other structure of this formula, so none was compared.", "In a crystal of molecules, the gap in r²SCAN+rVV10 was typically 35 to 45% narrower than by G₀W₀ in our tests."], "values": {"formation_energy_eV_per_atom": -0.248, "energy_above_hull_meV_per_atom": 258, "cohesive_energy_eV_per_atom": 5.21, "band_gap_eV": 3.1, "gap_is_direct": true, "least_direct_gap_eV": 3.1, "density_g_per_cm3": 1.57, "volume_Å3_per_atom": 9.13, "magnetic_order": "none", "covalent_groups_of_non_metals_per_formula_unit": {"C18H14FNO4": 1}, "dimensions_of_bonding": 0, "is_polar": true, "nearest_neighbours_Å": {"C–H": 1.08, "C–O": 1.22, "C–F": 1.36, "C–C": 1.37, "C–N": 1.4}, "neighbours": {"C1, C4, C6, C13, C15, C17 and C18": "1 H at 1.08 to 1.09 Å and 2 C at 1.37 to 1.40 Å (C–C–C 116 to 121°)", "C2 and C3": "1 O at 1.37 Å and 2 C at 1.37 to 1.39 Å", "C5": "2 H at 1.09 Å (113° apart) and 2 O at 1.44 Å (O–C–O 107°)", "C7 and C11": "1 O at 1.22 Å, 1 N at 1.40 to 1.41 Å and 1 C at 1.50 Å", "C8": "2 C at 1.38 and 1.40 Å and 1 N at 1.44 Å", "C9 and C16": "2 H at 1.08 to 1.10 Å (107 to 108° apart) and 2 C at 1.50 to 1.53 Å (C–C–C 112 to 114°)", "C10": "1 H at 1.09 Å and 3 C (1 at 1.51, 1 at 1.52 and 1 at 1.53 Å)", "C12": "1 F at 1.36 Å and 2 C at 1.38 Å", "C14": "3 C (2 at 1.40 and 1 at 1.51 Å)", "H1, H2, H3, H4, H5, H6, H7, H8, H9, H10, H11, H12, H13 and H14": "1 C at 1.08 to 1.10 Å", "O1 and O3": "2 C at 1.37 to 1.44 Å (106° apart)", "O2 and O4": "1 C at 1.22 Å", "N": "3 C (1 at 1.40, 1 at 1.41 and 1 at 1.44 Å)", "F": "1 C at 1.36 Å"}, "lowest_mixture_of_other_formulas": [{"formula": "C", "share_of_atoms": 0.461}, {"formula": "H2O", "space_group": "R-3", "share_of_atoms": 0.316, "formation_energy_eV_per_atom": -1.067, "structure_is_from": "the Materials Project"}, {"formula": "NH4F", "space_group": "P-43m", "share_of_atoms": 0.158, "formation_energy_eV_per_atom": -0.962, "structure_is_from": "our own calculations"}, {"formula": "CH4", "space_group": "I-43m", "share_of_atoms": 0.066, "formation_energy_eV_per_atom": -0.258, "structure_is_from": "the Materials Project"}], "energy_above_that_mixture_meV_per_atom": 258}, "structure": {"cell": {"a": 7.446, "b": 6.864, "c": 13.647, "beta": 95.84}, "sites": [["C", "2a", 0.0192, 0.0099, 0.1843], ["C", "2a", 0.0155, 0.3193, 0.8428], ["C", "2a", 0.0257, 0.6657, 0.2217], ["C", "2a", 0.0954, 0.0424, 0.2811], ["C", "2a", 0.1148, 0.0436, 0.9169], ["C", "2a", 0.1016, 0.6943, 0.3165], ["C", "2a", 0.1123, 0.8747, 0.5227], ["C", "2a", 0.1338, 0.8881, 0.3452], ["C", "2a", 0.2123, 0.8776, 0.6236], ["C", "2a", 0.3417, 0.0504, 0.637], ["C", "2a", 0.3878, 0, 0.4568], ["C", "2a", 0.379, 0.6148, 0.0756], ["C", "2a", 0.3841, 0.4319, 0.1186], ["C", "2a", 0.4373, 0.0685, 0.7394], ["C", "2a", 0.4449, 0.25, 0.7858], ["C", "2a", 0.4749, 0.0263, 0.5601], ["C", "2a", 0.4626, 0.7752, 0.1213], ["C", "2a", 0.476, 0.4101, 0.2119], ["H", "2a", 0.0122, 0.6299, 0.8658], ["H", "2a", 0.0613, 0.96, 0.9752], ["H", "2a", 0.1253, 0.1893, 0.3063], ["H", "2a", 0.1146, 0.8764, 0.6774], ["H", "2a", 0.1335, 0.5748, 0.3671], ["H", "2a", 0.2588, 0.0175, 0.9129], ["H", "2a", 0.2646, 0.1843, 0.6207], ["H", "2a", 0.2886, 0.7406, 0.6315], ["H", "2a", 0.3152, 0.3115, 0.0798], ["H", "2a", 0.3791, 0.3739, 0.7483], ["H", "2a", 0.4417, 0.3966, 0.4226], ["H", "2a", 0.4566, 0.9156, 0.0849], ["H", "2a", 0.4327, 0.6487, 0.441], ["H", "2a", 0.4782, 0.2678, 0.2469], ["O", "2a", 0.017, 0.9928, 0.8244], ["O", "2a", 0.0459, 0.3295, 0.4936], ["O", "2a", 0.0855, 0.2477, 0.9322], ["O", "2a", 0.4668, 0.0406, 0.3857], ["N", "2a", 0.2136, 0.922, 0.4442], ["F", "2a", 0.289, 0.6374, 0.9848]], "relaxed_in": "r²SCAN+rVV10", "before_relaxation": {"source": "a measured one from the Crystallography Open Database", "space_group": "P2_1", "cell": {"a": 7.88, "b": 7.034, "c": 13.89, "beta": 97.6}, "sites": [["C", "2a", 0.0066, 0, 0.1885], ["C", "2a", 0.0175, 0.3152, 0.839], ["C", "2a", 0.0338, 0.667, 0.2231], ["C", "2a", 0.0827, 0.0331, 0.2838], ["C", "2a", 0.1021, 0.045, 0.9154], ["C", "2a", 0.1094, 0.6961, 0.3154], ["C", "2a", 0.1191, 0.8727, 0.5202], ["C", "2a", 0.1311, 0.8853, 0.3446], ["C", "2a", 0.2129, 0.8857, 0.6204], ["C", "2a", 0.3383, 0.0475, 0.6347], ["C", "2a", 0.3746, 0.0047, 0.4577], ["C", "2a", 0.3904, 0.6229, 0.0819], ["C", "2a", 0.392, 0.4446, 0.1202], ["C", "2a", 0.4329, 0.0683, 0.7362], ["C", "2a", 0.4413, 0.2463, 0.7794], ["C", "2a", 0.4582, 0.0321, 0.5595], ["C", "2a", 0.4716, 0.7723, 0.1294], ["C", "2a", 0.4817, 0.4182, 0.2131], ["H", "2a", 0.0266, 0.6017, 0.8549], ["H", "2a", 0.0561, 0.9798, 0.966], ["H", "2a", 0.1008, 0.1599, 0.3064], ["H", "2a", 0.1313, 0.9015, 0.6644], ["H", "2a", 0.1455, 0.5936, 0.3577], ["H", "2a", 0.2187, 0.0103, 0.916], ["H", "2a", 0.2744, 0.1611, 0.6211], ["H", "2a", 0.2737, 0.7703, 0.6345], ["H", "2a", 0.3343, 0.3422, 0.0853], ["H", "2a", 0.3864, 0.3514, 0.7454], ["H", "2a", 0.468, 0.4269, 0.4239], ["H", "2a", 0.4686, 0.8941, 0.0997], ["H", "2a", 0.476, 0.6456, 0.4384], ["H", "2a", 0.4847, 0.2956, 0.2419], ["O", "2a", 0.0072, 0.9973, 0.8241], ["O", "2a", 0.0293, 0.3233, 0.4965], ["O", "2a", 0.0888, 0.2454, 0.9287], ["O", "2a", 0.4452, 0.0444, 0.3878], ["N", "2a", 0.2111, 0.919, 0.4438], ["F", "2a", 0.305, 0.6496, 0.9911]]}}, "measured": ["Measured at 193 K: a = 7.880 Å, b = 7.034 Å, c = 13.890 Å and β = 97.60° (Journal of the American Chemical Society, 2007; COD 4108979). The relaxed volume is 9.1% smaller. In the measured cell, the relaxed fractional coordinates put every atom but H within 0.18 Å of its measured place, and every H within 0.35 Å. A measured place of H is often rough, above all where it was found with X-rays, which hardly see H and put it too near the atom that it is bonded to."], "notes_on_the_results": {"notes": ["DFT reaches this structure both by itself and after a learned potential has taken the relaxation's first steps. No distortion of lower symmetry was looked for, except any that an order of spins or orbitals brings, so the crystal may be unstable against one.", "Its volume ends 9% smaller than in the measured structure from which it began. The calculation leaves out thermal and zero-point expansion.", "The strongest bonds, judged by their lengths, form separate C₁₈H₁₄O₄NF groups, and the shortest contact between those is H–H at 2.23 Å. Between atoms other than H it is O–F at 3.12 Å.", "The NH₄F in the mixture lies 11 meV per atom below a measured form, which is in space group P6_3mc (COD 2107259).", "No moments survive from a start with parallel spins.", "The band gap is direct, at Γ."]}, "run_times": {"relaxation_and_ground_state": ["The learned potential PET-MAD, first guess at the structure, which DFT may not use (76 atoms): 73 s on 4 vCPUs (AMD EPYC).", "r²SCAN+rVV10 single point, 2 runs (76 atoms, spin-polarised): 27 s (18 k-points) and 29 s (12 k-points) on 16 vCPUs (Intel Xeon).", "r²SCAN+rVV10 relaxation, 4 runs (76 atoms): from 9 s (18 k-points, 2 steps) to 66 s (12 k-points, 13 steps) on 16 vCPUs, summing to 2.4 min.", "r²SCAN+rVV10 single point with band energies, 2 runs (76 atoms, 18 k-points): 23 s (bands at 5 k-points) and 54 s (bands at 66 k-points) on 16 vCPUs (Intel Xeon).", "Together these used 78 vCPU-minutes."]}}